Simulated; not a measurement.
{"material": "amorphous Ta₀.₉Be₀.₁O₂.₃₅ on GaN", "family": "amorphous insulators on GaN and silicon carbide", "design": {"channel": "GaN", "host": "Ta", "guest": "Be", "share": 0.1, "nitrogen": 0}, "what": "one periodic stack of amorphous Ta₀.₉Be₀.₁O₂.₃₅ and GaN(0001), with two interfaces", "formula": "Be3Ga120Ta28H18N120O82", "method": "Quenched from the melt with the learned potential PET-MAD, and partly relaxed in r²SCAN with the channel's inner planes held. The barriers use this stack's line-up, HSE06 edges for the channel, and dielectric-dependent PBE0 edges for the vibrating glass. The channel is two mirrored halves, whose backs are capped with hydrogen and face each other across a gap.", "check_against_measurements": {"summary": "Barriers for holes were compared with 18 photoemission values from three groups, mostly of simple oxides on GaN. A change of insulator within one group's values was 0.63 eV off, against 1.03 eV for predicting no change, but among the metal oxides alone it was hardly better than predicting no change. Barriers for electrons failed the same check (1.6 eV off, no better than no change), and oxynitrides, the interface's own dipole and the other properties are unchecked.", "properties": {"barrier for holes": {"bar": "missed, with an error in a change of 0.63 eV, where 0.5 was allowed and predicting no change gives 1.03", "least_change_taken_as_resolved": "0.65 eV"}}, "failed": {"barrier for electrons": "an error in a change of 1.63 eV, against a bar of 0.50 and 1.60 for predicting no change"}}, "known_limit": "Against 12 measured cases on GaN and SiC, ten of this method's conduction edges were within about 0.8 eV, as often high as low. MgO's was about 3 eV too low, and that of an oxide of Al and Ti 1.5 eV too high. So a change in the barrier for electrons between insulators was no better than predicting none.", "caveats": ["By our own rule, a cell is partly crystallised if its cations' strongest Bragg peak is over half a perfect crystal's. Glassy ones have 0.15 to 0.4 of it, and some lie between.", "The hybrid's gaps of these glasses can miss those of real films by about 2 eV either way. Silica's is 9.9 eV against a measured 8.9 (Afanas'ev and Stesmans, 2000), and MgO's barriers on GaN are 2.3 eV for holes and 0.1 for electrons, against a measured 1.2 and 2.8 (Supardan and colleagues, 2019)."], "against_photoemission": "This very pair wasn't compared. In the check's Ta₂O₅ on GaN, the insulator's conduction edge over the channel's valence edge is 0.78 eV above one group's measured value, and the barrier for holes is 0.44 eV above one group's measured value. This design may miss by another amount.", "quench_ps": 13.8, "partly_crystallised": false, "strongest_bragg_peak_of_the_cations": 0.281, "barriers_ev": {"electrons": 0.996, "holes": 1.315}, "r2scan_gap_at_one_k_point_ev": 2.37, "largest_force_left_ev_angstrom": 0.22, "structure_from_learned_potential": {"lattice_angstrom": [[9.567, 5.524, 0.0], [-9.567, 5.524, 0.0], [0.0, 0.0, 46.539]], "sites_fractional": [["Ga", 0.0037, 0.5013, 0.6001], ["Ga", 0.1668, 0.8283, 0.6054], ["Ga", 0.0098, 0.0036, 0.6049], ["Ga", 0.169, 0.3333, 0.6009], ["Ga", 0.3358, 0.6657, 0.6015], ["Ga", 0.3479, 0.1687, 0.6056], ["Ga", 0.5073, 0.507, 0.6036], ["Ga", 0.6714, 0.8388, 0.6014], ["Ga", 0.4991, 0.9947, 0.6024], ["Ga", 0.6732, 0.3399, 0.6028], ["Ga", 0.8352, 0.671, 0.6027], ["Ga", 0.8336, 0.1743, 0.6017], ["N", 0.1713, 0.6692, 0.5881], ["N", 0.332, 0.9968, 0.5906], ["N", 0.1778, 0.1679, 0.5906], ["N", 0.3378, 0.4998, 0.5893], ["N", 0.502, 0.8321, 0.5881], ["N", 0.5033, 0.3377, 0.5895], ["N", 0.6697, 0.6714, 0.5881], ["N", 0.8424, 0.0077, 0.5905], ["N", 0.6621, 0.1665, 0.589], ["N", 0.8388, 0.5064, 0.5885], ["N", 0.0057, 0.8365, 0.5901], ["N", 0.0034, 0.3343, 0.5869], ["Ga", 0.1674, 0.6678, 0.5468], ["Ga", 0.3323, 0.9994, 0.548], ["Ga", 0.1687, 0.1662, 0.548], ["Ga", 0.3344, 0.5, 0.5471], ["Ga", 0.5001, 0.8332, 0.5466], ["Ga", 0.4997, 0.3336, 0.5477], ["Ga", 0.6667, 0.6667, 0.5468], ["Ga", 0.8355, 0.0015, 0.5476], ["Ga", 0.6656, 0.1668, 0.5471], ["Ga", 0.8337, 0.501, 0.5469], ["Ga", 0.0013, 0.8338, 0.5479], ["Ga", 0.0004, 0.3335, 0.5461], ["N", 0.0, 0.5, 0.5333], ["N", 0.1667, 0.8333, 0.5333], ["N", 0.0, 0.0, 0.5333], ["N", 0.1667, 0.3333, 0.5333], ["N", 0.3333, 0.6667, 0.5333], ["N", 0.3333, 0.1667, 0.5333], ["N", 0.5, 0.5, 0.5333], ["N", 0.6667, 0.8333, 0.5333], ["N", 0.5, 0.0, 0.5333], ["N", 0.6667, 0.3333, 0.5333], ["N", 0.8333, 0.6667, 0.5333], ["N", 0.8333, 0.1667, 0.5333], ["Ga", 0.0, 0.5, 0.4913], ["Ga", 0.1667, 0.8333, 0.4913], ["Ga", 0.0, 0.0, 0.4913], ["Ga", 0.1667, 0.3333, 0.4913], ["Ga", 0.3333, 0.6667, 0.4913], ["Ga", 0.3333, 0.1667, 0.4913], ["Ga", 0.5, 0.5, 0.4913], ["Ga", 0.6667, 0.8333, 0.4913], ["Ga", 0.5, 0.0, 0.4913], ["Ga", 0.6667, 0.3333, 0.4913], ["Ga", 0.8333, 0.6667, 0.4913], ["Ga", 0.8333, 0.1667, 0.4913], ["N", 0.1667, 0.6667, 0.4775], ["N", 0.3333, 1.0, 0.4775], ["N", 0.1667, 0.1667, 0.4775], ["N", 0.3333, 0.5, 0.4775], ["N", 0.5, 0.8333, 0.4775], ["N", 0.5, 0.3333, 0.4775], ["N", 0.6667, 0.6667, 0.4775], ["N", 0.8333, 1.0, 0.4775], ["N", 0.6667, 0.1667, 0.4775], ["N", 0.8333, 0.5, 0.4775], ["N", 0.0, 0.8333, 0.4775], ["N", 1.0, 0.3333, 0.4775], ["Ga", 0.1667, 0.6667, 0.4355], ["Ga", 0.3333, 1.0, 0.4355], ["Ga", 0.1667, 0.1667, 0.4355], ["Ga", 0.3333, 0.5, 0.4355], ["Ga", 0.5, 0.8333, 0.4355], ["Ga", 0.5, 0.3333, 0.4355], ["Ga", 0.6667, 0.6667, 0.4355], ["Ga", 0.8333, 1.0, 0.4355], ["Ga", 0.6667, 0.1667, 0.4355], ["Ga", 0.8333, 0.5, 0.4355], ["Ga", 0.0, 0.8333, 0.4355], ["Ga", 1.0, 0.3333, 0.4355], ["N", 0.0, 0.5, 0.4217], ["N", 0.1667, 0.8333, 0.4217], ["N", 0.0, 0.0, 0.4217], ["N", 0.1667, 0.3333, 0.4217], ["N", 0.3333, 0.6667, 0.4217], ["N", 0.3333, 0.1667, 0.4217], ["N", 0.5, 0.5, 0.4217], ["N", 0.6667, 0.8333, 0.4217], ["N", 0.5, 0.0, 0.4217], ["N", 0.6667, 0.3333, 0.4217], ["N", 0.8333, 0.6667, 0.4217], ["N", 0.8333, 0.1667, 0.4217], ["Ga", 0.0, 0.5, 0.3797], ["Ga", 0.1667, 0.8333, 0.3797], ["Ga", 0.0, 0.0, 0.3797], ["Ga", 0.1667, 0.3333, 0.3797], ["Ga", 0.3333, 0.6667, 0.3797], ["Ga", 0.3333, 0.1667, 0.3797], ["Ga", 0.5, 0.5, 0.3797], ["Ga", 0.6667, 0.8333, 0.3797], ["Ga", 0.5, 0.0, 0.3797], ["Ga", 0.6667, 0.3333, 0.3797], ["Ga", 0.8333, 0.6667, 0.3797], ["Ga", 0.8333, 0.1667, 0.3797], ["N", 0.1667, 0.6667, 0.3659], ["N", 0.3333, 1.0, 0.3659], ["N", 0.1667, 0.1667, 0.3659], ["N", 0.3333, 0.5, 0.3659], ["N", 0.5, 0.8333, 0.3659], ["N", 0.5, 0.3333, 0.3659], ["N", 0.6667, 0.6667, 0.3659], ["N", 0.8333, 1.0, 0.3659], ["N", 0.6667, 0.1667, 0.3659], ["N", 0.8333, 0.5, 0.3659], ["N", 0.0, 0.8333, 0.3659], ["N", 1.0, 0.3333, 0.3659], ["H", 0.3333, 1.0, 0.344], ["H", 0.1667, 0.1667, 0.344], ["H", 0.3333, 0.5, 0.344], ["H", 0.5, 0.8333, 0.344], ["H", 0.6667, 0.6667, 0.344], ["H", 0.6667, 0.1667, 0.344], ["H", 0.8333, 0.5, 0.344], ["H", 0.0, 0.8333, 0.344], ["H", 1.0, 0.3333, 0.344], ["Ga", 0.993, 0.497, 0.9991], ["Ga", 0.1598, 0.8324, 0.9994], ["Ga", 0.992, 0.9963, 0.9997], ["Ga", 0.1581, 0.3328, 0.0016], ["Ga", 0.3297, 0.6639, 0.0046], ["Ga", 0.329, 0.1644, 0.0003], ["Ga", 0.4914, 0.4965, 0.9978], ["Ga", 0.6636, 0.8412, 0.0003], ["Ga", 0.4922, 0.9986, 0.0013], ["Ga", 0.6629, 0.3365, 0.9996], ["Ga", 0.8289, 0.6676, 0.0001], ["Ga", 0.8316, 0.1693, 0.001], ["N", 0.1607, 0.6653, 0.013], ["N", 0.3261, 0.9974, 0.0146], ["N", 0.161, 0.165, 0.0126], ["N", 0.3292, 0.4959, 0.0151], ["N", 0.496, 0.8347, 0.0153], ["N", 0.4941, 0.3334, 0.0131], ["N", 0.6587, 0.6674, 0.0114], ["N", 0.8302, 0.0001, 0.0149], ["N", 0.6592, 0.1671, 0.0132], ["N", 0.8299, 0.5017, 0.0143], ["N", 0.9953, 0.8317, 0.0143], ["N", 0.9958, 0.3363, 0.0151], ["Ga", 0.1646, 0.6664, 0.0556], ["Ga", 0.3322, 0.9993, 0.056], ["Ga", 0.1658, 0.166, 0.0553], ["Ga", 0.3336, 0.4987, 0.0564], ["Ga", 0.5005, 0.8343, 0.0566], ["Ga", 0.4996, 0.3336, 0.0552], ["Ga", 0.6654, 0.6665, 0.0548], ["Ga", 0.8334, 1.0, 0.056], ["Ga", 0.6658, 0.1671, 0.0554], ["Ga", 0.8333, 0.5003, 0.0556], ["Ga", 0.9996, 0.8331, 0.0557], ["Ga", 0.9995, 0.3342, 0.0562], ["N", 0.0, 0.5, 0.0696], ["N", 0.1667, 0.8333, 0.0696], ["N", 0.0, 0.0, 0.0696], ["N", 0.1667, 0.3333, 0.0696], ["N", 0.3333, 0.6667, 0.0696], ["N", 0.3333, 0.1667, 0.0696], ["N", 0.5, 0.5, 0.0696], ["N", 0.6667, 0.8333, 0.0696], ["N", 0.5, 0.0, 0.0696], ["N", 0.6667, 0.3333, 0.0696], ["N", 0.8333, 0.6667, 0.0696], ["N", 0.8333, 0.1667, 0.0696], ["Ga", 0.0, 0.5, 0.1116], ["Ga", 0.1667, 0.8333, 0.1116], ["Ga", 0.0, 0.0, 0.1116], ["Ga", 0.1667, 0.3333, 0.1116], ["Ga", 0.3333, 0.6667, 0.1116], ["Ga", 0.3333, 0.1667, 0.1116], ["Ga", 0.5, 0.5, 0.1116], ["Ga", 0.6667, 0.8333, 0.1116], ["Ga", 0.5, 0.0, 0.1116], ["Ga", 0.6667, 0.3333, 0.1116], ["Ga", 0.8333, 0.6667, 0.1116], ["Ga", 0.8333, 0.1667, 0.1116], ["N", 0.1667, 0.6667, 0.1254], ["N", 0.3333, 1.0, 0.1254], ["N", 0.1667, 0.1667, 0.1254], ["N", 0.3333, 0.5, 0.1254], ["N", 0.5, 0.8333, 0.1254], ["N", 0.5, 0.3333, 0.1254], ["N", 0.6667, 0.6667, 0.1254], ["N", 0.8333, 1.0, 0.1254], ["N", 0.6667, 0.1667, 0.1254], ["N", 0.8333, 0.5, 0.1254], ["N", 0.0, 0.8333, 0.1254], ["N", 1.0, 0.3333, 0.1254], ["Ga", 0.1667, 0.6667, 0.1674], ["Ga", 0.3333, 1.0, 0.1674], ["Ga", 0.1667, 0.1667, 0.1674], ["Ga", 0.3333, 0.5, 0.1674], ["Ga", 0.5, 0.8333, 0.1674], ["Ga", 0.5, 0.3333, 0.1674], ["Ga", 0.6667, 0.6667, 0.1674], ["Ga", 0.8333, 1.0, 0.1674], ["Ga", 0.6667, 0.1667, 0.1674], ["Ga", 0.8333, 0.5, 0.1674], ["Ga", 0.0, 0.8333, 0.1674], ["Ga", 1.0, 0.3333, 0.1674], ["N", 0.0, 0.5, 0.1812], ["N", 0.1667, 0.8333, 0.1812], ["N", 0.0, 0.0, 0.1812], ["N", 0.1667, 0.3333, 0.1812], ["N", 0.3333, 0.6667, 0.1812], ["N", 0.3333, 0.1667, 0.1812], ["N", 0.5, 0.5, 0.1812], ["N", 0.6667, 0.8333, 0.1812], ["N", 0.5, 0.0, 0.1812], ["N", 0.6667, 0.3333, 0.1812], ["N", 0.8333, 0.6667, 0.1812], ["N", 0.8333, 0.1667, 0.1812], ["Ga", 0.0, 0.5, 0.2232], ["Ga", 0.1667, 0.8333, 0.2232], ["Ga", 0.0, 0.0, 0.2232], ["Ga", 0.1667, 0.3333, 0.2232], ["Ga", 0.3333, 0.6667, 0.2232], ["Ga", 0.3333, 0.1667, 0.2232], ["Ga", 0.5, 0.5, 0.2232], ["Ga", 0.6667, 0.8333, 0.2232], ["Ga", 0.5, 0.0, 0.2232], ["Ga", 0.6667, 0.3333, 0.2232], ["Ga", 0.8333, 0.6667, 0.2232], ["Ga", 0.8333, 0.1667, 0.2232], ["N", 0.1667, 0.6667, 0.237], ["N", 0.3333, 1.0, 0.237], ["N", 0.1667, 0.1667, 0.237], ["N", 0.3333, 0.5, 0.237], ["N", 0.5, 0.8333, 0.237], ["N", 0.5, 0.3333, 0.237], ["N", 0.6667, 0.6667, 0.237], ["N", 0.8333, 1.0, 0.237], ["N", 0.6667, 0.1667, 0.237], ["N", 0.8333, 0.5, 0.237], ["N", 0.0, 0.8333, 0.237], ["N", 1.0, 0.3333, 0.237], ["H", 0.3333, 1.0, 0.2589], ["H", 0.1667, 0.1667, 0.2589], ["H", 0.3333, 0.5, 0.2589], ["H", 0.5, 0.8333, 0.2589], ["H", 0.6667, 0.6667, 0.2589], ["H", 0.6667, 0.1667, 0.2589], ["H", 0.8333, 0.5, 0.2589], ["H", 0.0, 0.8333, 0.2589], ["H", 1.0, 0.3333, 0.2589], ["O", 0.9498, 0.6746, 0.9156], ["O", 0.5961, 0.2452, 0.8581], ["Ta", 0.8332, 0.5075, 0.9389], ["Be", 0.767, 0.0752, 0.6982], ["O", 0.5657, 0.7735, 0.9108], ["O", 0.6053, 0.7546, 0.744], ["Ta", 0.4415, 0.7225, 0.7208], ["O", 0.5191, 0.3981, 0.8056], ["Ta", 0.9699, 0.8416, 0.9314], ["Ta", 0.9963, 0.3229, 0.6604], ["Ta", 0.4862, 0.5193, 0.8308], ["O", 0.0847, 0.0116, 0.8119], ["Ta", 0.7339, 0.9318, 0.8884], ["O", 0.135, 0.3178, 0.6401], ["O", 0.9377, 0.563, 0.8644], ["O", 0.8449, 0.1738, 0.9634], ["O", 0.6787, 0.3852, 0.9617], ["O", 0.1104, 0.4464, 0.8641], ["O", 0.9706, 0.4961, 0.9594], ["O", 0.8381, 0.6705, 0.96], ["O", 0.9101, 0.1838, 0.8015], ["Ta", 0.4096, 0.1668, 0.8672], ["O", 0.283, 0.017, 0.8452], ["O", 0.1429, 0.2221, 0.6963], ["Ta", 0.0186, 0.0368, 0.6827], ["Ta", 0.2654, 0.0131, 0.7334], ["Ta", 0.823, 0.3306, 0.7928], ["O", 0.8495, 0.8655, 0.9049], ["O", 0.1034, 0.9665, 0.7084], ["O", 0.8363, 0.874, 0.6893], ["O", 0.2902, 0.4215, 0.825], ["O", 0.4189, 0.1732, 0.6441], ["O", 0.1583, 0.3661, 0.9626], ["Ta", 0.4903, 0.0896, 0.6718], ["Ta", 0.3001, 0.4655, 0.9377], ["Ta", 0.9343, 0.0446, 0.8223], ["O", 0.5365, 0.5361, 0.6434], ["O", 0.3217, 0.6495, 0.6413], ["O", 0.3111, 0.6209, 0.915], ["Ta", 0.7014, 0.7271, 0.6665], ["O", 0.4853, 0.4313, 0.7436], ["Be", 0.5746, 0.8963, 0.6613], ["O", 0.7473, 0.4163, 0.9027], ["O", 0.4456, 0.9584, 0.9614], ["O", 0.1271, 0.2722, 0.7493], ["O", 0.4513, 0.4778, 0.9579], ["O", 0.2881, 0.1824, 0.741], ["O", 0.6807, 0.5703, 0.69], ["O", 0.3822, 0.8723, 0.9113], ["O", 0.831, 0.241, 0.6379], ["O", 0.4887, 0.9592, 0.6419], ["O", 0.5458, 0.7594, 0.6857], ["Ta", 0.4, 0.7319, 0.879], ["O", 0.2972, 0.7329, 0.6971], ["O", 0.622, 0.0242, 0.685], ["O", 0.3261, 0.5307, 0.7261], ["O", 0.9015, 0.1343, 0.6789], ["O", 0.7477, 0.6561, 0.7741], ["O", 0.358, 0.6592, 0.9653], ["O", 0.0878, 0.1748, 0.8512], ["Ta", 0.2954, 0.3437, 0.7219], ["O", 0.4165, 0.5792, 0.8658], ["O", 0.5485, 0.6609, 0.8053], ["O", 0.4206, 0.8364, 0.7486], ["O", 0.3473, 0.9963, 0.6971], ["O", 0.6244, 0.919, 0.7872], ["Ta", 0.9414, 0.1722, 0.7578], ["O", 0.1459, 0.9631, 0.9142], ["O", 0.0274, 0.5013, 0.6391], ["O", 0.4547, 0.0864, 0.7497], ["Ta", 0.0783, 0.5764, 0.8412], ["O", 0.9146, 0.3283, 0.7584], ["O", 0.6646, 0.8528, 0.641], ["O", 0.5949, 0.2642, 0.6896], ["O", 0.6469, 0.8928, 0.9618], ["O", 0.566, 0.8743, 0.8636], ["Ta", 0.5716, 0.4073, 0.6687], ["O", 0.1537, 0.8471, 0.9595], ["O", 0.8103, 0.0845, 0.7294], ["O", 0.1767, 0.9087, 0.7672], ["O", 0.6841, 0.3996, 0.6396], ["O", 0.7356, 0.0519, 0.9147], ["O", 0.1603, 0.7871, 0.6449], ["O", 0.0177, 0.4629, 0.8094], ["O", 0.2651, 0.7199, 0.8531], ["Ta", 0.3077, 0.9952, 0.9363], ["O", 0.8923, 0.9812, 0.7732], ["O", 0.0491, 0.0182, 0.6446], ["O", 0.8225, 0.721, 0.6401], ["O", 0.7756, 0.4202, 0.823], ["O", 0.6476, 0.546, 0.856], ["Ta", 0.5054, 0.9905, 0.7765], ["O", 0.3352, 0.1356, 0.9612], ["Ta", 0.2109, 0.3498, 0.863], ["Ta", 0.7368, 0.4446, 0.8621], ["Ta", 0.4665, 0.8103, 0.9404], ["O", 0.0782, 0.4715, 0.6873], ["O", 0.0773, 0.7374, 0.8202], ["Ta", 0.7103, 0.8132, 0.7794], ["O", 0.7983, 0.8581, 0.8201], ["O", 0.2453, 0.3504, 0.9048], ["O", 0.7331, 0.3956, 0.7655], ["O", 0.3703, 0.9333, 0.8041], ["O", 0.4109, 0.1322, 0.9056], ["O", 0.8396, 0.0439, 0.8578], ["O", 0.6542, 0.1608, 0.7942], ["Be", 0.7582, 0.0465, 0.9476], ["Ta", 0.6173, 0.4683, 0.7709], ["O", 0.9648, 0.9555, 0.9614], ["Ta", 0.1869, 0.6513, 0.6638], ["Ta", 0.1858, 0.917, 0.8089], ["O", 0.3831, 0.3176, 0.8618], ["O", 0.3993, 0.3557, 0.689]]}, "structure_after_r2scan": {"lattice_angstrom": [[9.567, 5.524, 0.0], [-9.567, 5.524, 0.0], [0.0, 0.0, 46.539]], "sites_fractional": [["Ga", 0.0049, 0.5001, 0.6005], ["Ga", 0.1681, 0.8272, 0.6051], ["Ga", 0.0114, 0.0024, 0.6046], ["Ga", 0.1702, 0.332, 0.601], ["Ga", 0.337, 0.6647, 0.6013], ["Ga", 0.3504, 0.1677, 0.6058], ["Ga", 0.5081, 0.5045, 0.6037], ["Ga", 0.6729, 0.837, 0.6012], ["Ga", 0.5013, 0.994, 0.6023], ["Ga", 0.6754, 0.3397, 0.6022], ["Ga", 0.8369, 0.6706, 0.6025], ["Ga", 0.836, 0.1723, 0.6018], ["N", 0.1723, 0.6677, 0.588], ["N", 0.3341, 0.996, 0.5906], ["N", 0.1797, 0.1672, 0.5906], ["N", 0.3391, 0.4986, 0.5893], ["N", 0.5036, 0.8311, 0.588], ["N", 0.5052, 0.3366, 0.5895], ["N", 0.6702, 0.6693, 0.5882], ["N", 0.844, 0.006, 0.5903], ["N", 0.6651, 0.1663, 0.5891], ["N", 0.8413, 0.5066, 0.5883], ["N", 0.0074, 0.8358, 0.5898], ["N", 0.0046, 0.3334, 0.587], ["Ga", 0.1674, 0.6676, 0.5468], ["Ga", 0.3326, 0.9994, 0.5481], ["Ga", 0.1689, 0.1662, 0.548], ["Ga", 0.3346, 0.4999, 0.5472], ["Ga", 0.5002, 0.833, 0.5466], ["Ga", 0.4998, 0.3336, 0.5476], ["Ga", 0.6667, 0.6664, 0.5469], ["Ga", 0.8357, 0.0013, 0.5476], ["Ga", 0.666, 0.1667, 0.5471], ["Ga", 0.8343, 0.5013, 0.5468], ["Ga", 0.0015, 0.8338, 0.5478], ["Ga", 0.0005, 0.3335, 0.5462], ["N", 0.0, 0.5, 0.5333], ["N", 0.1667, 0.8333, 0.5333], ["N", 0.0, 0.0, 0.5333], ["N", 0.1667, 0.3333, 0.5333], ["N", 0.3333, 0.6667, 0.5333], ["N", 0.3333, 0.1667, 0.5333], ["N", 0.5, 0.5, 0.5333], ["N", 0.6667, 0.8333, 0.5333], ["N", 0.5, 0.0, 0.5333], ["N", 0.6667, 0.3333, 0.5333], ["N", 0.8333, 0.6667, 0.5333], ["N", 0.8333, 0.1667, 0.5333], ["Ga", 0.0, 0.5, 0.4913], ["Ga", 0.1667, 0.8333, 0.4913], ["Ga", 0.0, 0.0, 0.4913], ["Ga", 0.1667, 0.3333, 0.4913], ["Ga", 0.3333, 0.6667, 0.4913], ["Ga", 0.3333, 0.1667, 0.4913], ["Ga", 0.5, 0.5, 0.4913], ["Ga", 0.6667, 0.8333, 0.4913], ["Ga", 0.5, 0.0, 0.4913], ["Ga", 0.6667, 0.3333, 0.4913], ["Ga", 0.8333, 0.6667, 0.4913], ["Ga", 0.8333, 0.1667, 0.4913], ["N", 0.1667, 0.6667, 0.4775], ["N", 0.3333, 1.0, 0.4775], ["N", 0.1667, 0.1667, 0.4775], ["N", 0.3333, 0.5, 0.4775], ["N", 0.5, 0.8333, 0.4775], ["N", 0.5, 0.3333, 0.4775], ["N", 0.6667, 0.6667, 0.4775], ["N", 0.8333, 1.0, 0.4775], ["N", 0.6667, 0.1667, 0.4775], ["N", 0.8333, 0.5, 0.4775], ["N", 0.0, 0.8333, 0.4775], ["N", 1.0, 0.3333, 0.4775], ["Ga", 0.1667, 0.6667, 0.4355], ["Ga", 0.3333, 1.0, 0.4355], ["Ga", 0.1667, 0.1667, 0.4355], ["Ga", 0.3333, 0.5, 0.4355], ["Ga", 0.5, 0.8333, 0.4355], ["Ga", 0.5, 0.3333, 0.4355], ["Ga", 0.6667, 0.6667, 0.4355], ["Ga", 0.8333, 1.0, 0.4355], ["Ga", 0.6667, 0.1667, 0.4355], ["Ga", 0.8333, 0.5, 0.4355], ["Ga", 0.0, 0.8333, 0.4355], ["Ga", 1.0, 0.3333, 0.4355], ["N", 0.0, 0.5, 0.4217], ["N", 0.1667, 0.8333, 0.4217], ["N", 0.0, 0.0, 0.4217], ["N", 0.1667, 0.3333, 0.4217], ["N", 0.3333, 0.6667, 0.4217], ["N", 0.3333, 0.1667, 0.4217], ["N", 0.5, 0.5, 0.4217], ["N", 0.6667, 0.8333, 0.4217], ["N", 0.5, 0.0, 0.4217], ["N", 0.6667, 0.3333, 0.4217], ["N", 0.8333, 0.6667, 0.4217], ["N", 0.8333, 0.1667, 0.4217], ["Ga", 0.0, 0.5, 0.3797], ["Ga", 0.1667, 0.8333, 0.3797], ["Ga", 0.0, 0.0, 0.3797], ["Ga", 0.1667, 0.3333, 0.3797], ["Ga", 0.3333, 0.6667, 0.3797], ["Ga", 0.3333, 0.1667, 0.3797], ["Ga", 0.5, 0.5, 0.3797], ["Ga", 0.6667, 0.8333, 0.3797], ["Ga", 0.5, 0.0, 0.3797], ["Ga", 0.6667, 0.3333, 0.3797], ["Ga", 0.8333, 0.6667, 0.3797], ["Ga", 0.8333, 0.1667, 0.3797], ["N", 0.1667, 0.6667, 0.3659], ["N", 0.3333, 1.0, 0.3659], ["N", 0.1667, 0.1667, 0.3659], ["N", 0.3333, 0.5, 0.3659], ["N", 0.5, 0.8333, 0.3659], ["N", 0.5, 0.3333, 0.3659], ["N", 0.6667, 0.6667, 0.3659], ["N", 0.8333, 1.0, 0.3659], ["N", 0.6667, 0.1667, 0.3659], ["N", 0.8333, 0.5, 0.3659], ["N", 0.0, 0.8333, 0.3659], ["N", 1.0, 0.3333, 0.3659], ["H", 0.3333, 1.0, 0.344], ["H", 0.1667, 0.1667, 0.344], ["H", 0.3333, 0.5, 0.344], ["H", 0.5, 0.8333, 0.344], ["H", 0.6667, 0.6667, 0.344], ["H", 0.6667, 0.1667, 0.344], ["H", 0.8333, 0.5, 0.344], ["H", 0.0, 0.8333, 0.344], ["H", 1.0, 0.3333, 0.344], ["Ga", 0.9943, 0.4978, 0.0002], ["Ga", 0.1591, 0.8314, 0.9995], ["Ga", 0.9917, 0.9955, 0.9993], ["Ga", 0.1577, 0.3319, 0.0015], ["Ga", 0.3298, 0.6631, 0.0041], ["Ga", 0.3286, 0.1632, 0.9999], ["Ga", 0.4908, 0.4952, 0.9977], ["Ga", 0.6631, 0.8412, 0.9996], ["Ga", 0.4911, 0.9974, 0.0009], ["Ga", 0.6627, 0.3361, 0.9999], ["Ga", 0.8285, 0.6677, 0.0005], ["Ga", 0.8298, 0.1688, 0.0002], ["N", 0.1621, 0.6657, 0.0133], ["N", 0.3256, 0.9966, 0.0145], ["N", 0.1608, 0.1643, 0.0124], ["N", 0.3288, 0.4951, 0.0149], ["N", 0.4958, 0.834, 0.0149], ["N", 0.4935, 0.3326, 0.013], ["N", 0.6576, 0.6671, 0.0113], ["N", 0.8297, 0.0003, 0.0143], ["N", 0.6579, 0.1662, 0.0132], ["N", 0.83, 0.5017, 0.0145], ["N", 0.9952, 0.8319, 0.0144], ["N", 0.9947, 0.3346, 0.0149], ["Ga", 0.1651, 0.6667, 0.0557], ["Ga", 0.3323, 0.9994, 0.0559], ["Ga", 0.1657, 0.1658, 0.0552], ["Ga", 0.3334, 0.4986, 0.0563], ["Ga", 0.5005, 0.8344, 0.0564], ["Ga", 0.4993, 0.3335, 0.0552], ["Ga", 0.665, 0.6666, 0.0548], ["Ga", 0.8332, 0.0001, 0.0557], ["Ga", 0.6655, 0.1669, 0.0554], ["Ga", 0.8331, 0.5003, 0.0559], ["Ga", 0.9996, 0.8333, 0.0558], ["Ga", 0.9991, 0.3337, 0.0562], ["N", 0.0, 0.5, 0.0696], ["N", 0.1667, 0.8333, 0.0696], ["N", 0.0, 0.0, 0.0696], ["N", 0.1667, 0.3333, 0.0696], ["N", 0.3333, 0.6667, 0.0696], ["N", 0.3333, 0.1667, 0.0696], ["N", 0.5, 0.5, 0.0696], ["N", 0.6667, 0.8333, 0.0696], ["N", 0.5, 0.0, 0.0696], ["N", 0.6667, 0.3333, 0.0696], ["N", 0.8333, 0.6667, 0.0696], ["N", 0.8333, 0.1667, 0.0696], ["Ga", 0.0, 0.5, 0.1116], ["Ga", 0.1667, 0.8333, 0.1116], ["Ga", 0.0, 0.0, 0.1116], ["Ga", 0.1667, 0.3333, 0.1116], ["Ga", 0.3333, 0.6667, 0.1116], ["Ga", 0.3333, 0.1667, 0.1116], ["Ga", 0.5, 0.5, 0.1116], ["Ga", 0.6667, 0.8333, 0.1116], ["Ga", 0.5, 0.0, 0.1116], ["Ga", 0.6667, 0.3333, 0.1116], ["Ga", 0.8333, 0.6667, 0.1116], ["Ga", 0.8333, 0.1667, 0.1116], ["N", 0.1667, 0.6667, 0.1254], ["N", 0.3333, 1.0, 0.1254], ["N", 0.1667, 0.1667, 0.1254], ["N", 0.3333, 0.5, 0.1254], ["N", 0.5, 0.8333, 0.1254], ["N", 0.5, 0.3333, 0.1254], ["N", 0.6667, 0.6667, 0.1254], ["N", 0.8333, 1.0, 0.1254], ["N", 0.6667, 0.1667, 0.1254], ["N", 0.8333, 0.5, 0.1254], ["N", 0.0, 0.8333, 0.1254], ["N", 1.0, 0.3333, 0.1254], ["Ga", 0.1667, 0.6667, 0.1674], ["Ga", 0.3333, 1.0, 0.1674], ["Ga", 0.1667, 0.1667, 0.1674], ["Ga", 0.3333, 0.5, 0.1674], ["Ga", 0.5, 0.8333, 0.1674], ["Ga", 0.5, 0.3333, 0.1674], ["Ga", 0.6667, 0.6667, 0.1674], ["Ga", 0.8333, 1.0, 0.1674], ["Ga", 0.6667, 0.1667, 0.1674], ["Ga", 0.8333, 0.5, 0.1674], ["Ga", 0.0, 0.8333, 0.1674], ["Ga", 1.0, 0.3333, 0.1674], ["N", 0.0, 0.5, 0.1812], ["N", 0.1667, 0.8333, 0.1812], ["N", 0.0, 0.0, 0.1812], ["N", 0.1667, 0.3333, 0.1812], ["N", 0.3333, 0.6667, 0.1812], ["N", 0.3333, 0.1667, 0.1812], ["N", 0.5, 0.5, 0.1812], ["N", 0.6667, 0.8333, 0.1812], ["N", 0.5, 0.0, 0.1812], ["N", 0.6667, 0.3333, 0.1812], ["N", 0.8333, 0.6667, 0.1812], ["N", 0.8333, 0.1667, 0.1812], ["Ga", 0.0, 0.5, 0.2232], ["Ga", 0.1667, 0.8333, 0.2232], ["Ga", 0.0, 0.0, 0.2232], ["Ga", 0.1667, 0.3333, 0.2232], ["Ga", 0.3333, 0.6667, 0.2232], ["Ga", 0.3333, 0.1667, 0.2232], ["Ga", 0.5, 0.5, 0.2232], ["Ga", 0.6667, 0.8333, 0.2232], ["Ga", 0.5, 0.0, 0.2232], ["Ga", 0.6667, 0.3333, 0.2232], ["Ga", 0.8333, 0.6667, 0.2232], ["Ga", 0.8333, 0.1667, 0.2232], ["N", 0.1667, 0.6667, 0.237], ["N", 0.3333, 1.0, 0.237], ["N", 0.1667, 0.1667, 0.237], ["N", 0.3333, 0.5, 0.237], ["N", 0.5, 0.8333, 0.237], ["N", 0.5, 0.3333, 0.237], ["N", 0.6667, 0.6667, 0.237], ["N", 0.8333, 1.0, 0.237], ["N", 0.6667, 0.1667, 0.237], ["N", 0.8333, 0.5, 0.237], ["N", 0.0, 0.8333, 0.237], ["N", 1.0, 0.3333, 0.237], ["H", 0.3333, 1.0, 0.2589], ["H", 0.1667, 0.1667, 0.2589], ["H", 0.3333, 0.5, 0.2589], ["H", 0.5, 0.8333, 0.2589], ["H", 0.6667, 0.6667, 0.2589], ["H", 0.6667, 0.1667, 0.2589], ["H", 0.8333, 0.5, 0.2589], ["H", 0.0, 0.8333, 0.2589], ["H", 1.0, 0.3333, 0.2589], ["O", 0.9345, 0.6688, 0.9151], ["O", 0.5912, 0.2363, 0.8578], ["Ta", 0.8385, 0.5081, 0.9407], ["Be", 0.7704, 0.0692, 0.6998], ["O", 0.5599, 0.7695, 0.9097], ["O", 0.6086, 0.7495, 0.7431], ["Ta", 0.4435, 0.7158, 0.72], ["O", 0.5094, 0.3618, 0.8096], ["Ta", 0.9605, 0.8401, 0.9308], ["Ta", 0.001, 0.3196, 0.6613], ["Ta", 0.4821, 0.4865, 0.8335], ["O", 0.0865, 0.0057, 0.8105], ["Ta", 0.725, 0.9313, 0.887], ["O", 0.1379, 0.3169, 0.6401], ["O", 0.9327, 0.5865, 0.8635], ["O", 0.8305, 0.1745, 0.9624], ["O", 0.6794, 0.3871, 0.962], ["O", 0.0904, 0.4227, 0.8608], ["O", 0.9794, 0.5034, 0.9604], ["O", 0.8377, 0.6716, 0.9606], ["O", 0.9304, 0.1873, 0.8013], ["Ta", 0.4066, 0.158, 0.8673], ["O", 0.2819, 0.0093, 0.8451], ["O", 0.1713, 0.2248, 0.6924], ["Ta", 0.0327, 0.0388, 0.6827], ["Ta", 0.2742, 0.0082, 0.734], ["Ta", 0.8362, 0.3282, 0.7942], ["O", 0.8419, 0.8668, 0.9045], ["O", 0.1119, 0.9631, 0.7077], ["O", 0.8439, 0.8793, 0.6894], ["O", 0.2863, 0.4019, 0.8259], ["O", 0.428, 0.1738, 0.6439], ["O", 0.1531, 0.3593, 0.9623], ["Ta", 0.5007, 0.0898, 0.6716], ["Ta", 0.2962, 0.4587, 0.9377], ["Ta", 0.9342, 0.0333, 0.8215], ["O", 0.5376, 0.5249, 0.6436], ["O", 0.3216, 0.6457, 0.641], ["O", 0.3083, 0.6129, 0.9143], ["Ta", 0.7118, 0.7311, 0.6674], ["O", 0.4862, 0.4229, 0.7479], ["Be", 0.5806, 0.8954, 0.6605], ["O", 0.762, 0.3988, 0.9049], ["O", 0.4425, 0.9533, 0.9611], ["O", 0.1133, 0.2553, 0.7438], ["O", 0.4481, 0.4722, 0.9576], ["O", 0.288, 0.1746, 0.7421], ["O", 0.699, 0.5746, 0.6892], ["O", 0.3718, 0.8628, 0.9114], ["O", 0.8356, 0.2248, 0.6392], ["O", 0.494, 0.9569, 0.6415], ["O", 0.5511, 0.754, 0.6853], ["Ta", 0.3899, 0.7206, 0.8779], ["O", 0.3026, 0.73, 0.6963], ["O", 0.6314, 0.0209, 0.6841], ["O", 0.332, 0.5231, 0.7259], ["O", 0.9182, 0.1421, 0.6844], ["O", 0.7639, 0.6615, 0.7703], ["O", 0.3533, 0.6527, 0.9646], ["O", 0.0814, 0.1539, 0.8525], ["Ta", 0.3038, 0.3362, 0.7221], ["O", 0.4206, 0.5781, 0.8641], ["O", 0.5616, 0.6096, 0.8018], ["O", 0.4262, 0.8334, 0.7471], ["O", 0.3581, 0.999, 0.6972], ["O", 0.5955, 0.8727, 0.7908], ["Ta", 0.9352, 0.1671, 0.757], ["O", 0.1384, 0.9555, 0.9142], ["O", 0.0257, 0.4956, 0.6395], ["O", 0.4579, 0.0789, 0.7508], ["Ta", 0.0548, 0.5565, 0.8394], ["O", 0.9098, 0.3235, 0.7578], ["O", 0.6684, 0.8493, 0.6406], ["O", 0.6121, 0.2643, 0.6884], ["O", 0.6441, 0.8903, 0.9607], ["O", 0.5529, 0.8731, 0.8636], ["Ta", 0.5881, 0.4101, 0.6686], ["O", 0.1497, 0.8395, 0.9596], ["O", 0.786, 0.0683, 0.7322], ["O", 0.1787, 0.899, 0.7666], ["O", 0.6979, 0.4, 0.6392], ["O", 0.7258, 0.0507, 0.9134], ["O", 0.1616, 0.7842, 0.6442], ["O", 0.0341, 0.4847, 0.8026], ["O", 0.2437, 0.692, 0.8537], ["Ta", 0.3011, 0.9868, 0.9365], ["O", 0.8854, 0.9773, 0.7737], ["O", 0.0509, 0.016, 0.6442], ["O", 0.8267, 0.7224, 0.6397], ["O", 0.8342, 0.371, 0.8359], ["O", 0.6453, 0.5172, 0.8579], ["Ta", 0.5132, 0.9794, 0.7768], ["O", 0.3309, 0.1296, 0.961], ["Ta", 0.197, 0.3332, 0.8629], ["Ta", 0.749, 0.4294, 0.8662], ["Ta", 0.4617, 0.8041, 0.9396], ["O", 0.0847, 0.4715, 0.6874], ["O", 0.0779, 0.7321, 0.8195], ["Ta", 0.7126, 0.8024, 0.7784], ["O", 0.7981, 0.8457, 0.8196], ["O", 0.2375, 0.3445, 0.9045], ["O", 0.7407, 0.413, 0.7789], ["O", 0.3759, 0.9326, 0.8037], ["O", 0.4063, 0.1214, 0.9056], ["O", 0.8302, 0.0368, 0.8559], ["O", 0.674, 0.1469, 0.791], ["Be", 0.7489, 0.0458, 0.9466], ["Ta", 0.6117, 0.4791, 0.7768], ["O", 0.9636, 0.9572, 0.9609], ["Ta", 0.1877, 0.6487, 0.6635], ["Ta", 0.1887, 0.91, 0.8084], ["O", 0.3783, 0.3101, 0.8635], ["O", 0.4255, 0.3573, 0.6926]]}, "definitions": "The barrier for holes is the channel's valence edge less the insulator's, and that for electrons is the insulator's conduction edge less the channel's. By our own rule, the glass's valence edge passes over one filled level for every 20 anions, which in oxides usually puts it 0.2 to 0.7 eV under the highest, and with nitrogen can put it further. Its conduction edge passes over up to as many empty levels that are spread over fewer than ten atoms.", "run_times": ["r²SCAN and HSE06 on the channel's crystal (4 atoms): 11 s on 16 vCPUs (Intel Xeon).", "melt, quench and vibrations of the glass with PET-MAD, 6 runs (97 atoms): 1,395 to 1,918 s each on 4 vCPUs (AMD EPYC).", "r²SCAN relaxation of the glass in the DFT code, 6 runs (97 atoms): 263 to 558 s each on 16 vCPUs (AMD EPYC, Intel Xeon).", "levels of the glass in the DFT code, once with HSE06 and twice with dielectric-dependent PBE0, 6 runs (97 atoms): 185 to 330 s each on 16 vCPUs (AMD EPYC).", "melt and quench of the insulator on the channel with PET-MAD, 10 runs (281 atoms): 1,075 to 1,841 s each on 16 vCPUs (AMD EPYC).", "r²SCAN relaxation of the stack in the DFT code, 10 runs (371 atoms): 356 to 1,646 s each on 16 vCPUs (Intel Xeon)."]}